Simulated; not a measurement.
{"formula": "AlVO3", "space_group": "P2_1/m", "property": "orbital make-up of the electronic states", "method": {"name": "r²SCAN+U (U = 1 eV on V), with Löwdin's projections of the states", "program": "our DFT code", "known_error": "In our tests on eleven compounds of Cr to Ni, VASP's U, which acts on other orbitals than our DFT code's, gave the d states 1 to 9 points more of the valence edge, in one made the lowest empty state another band's, and moved the d states' centre up by up to 0.4 eV and the anion's p down by up to 0.6 in the five where those were compared, while another choice of orbitals often changes a share by 10 to 60% of itself."}, "notes": ["Our DFT code projects the states on free atoms' orbitals, made orthogonal by Löwdin's method, and our own script averages over energy, so counts and shares are approximate.", "A shell's centre is the mean energy of the middle 80% of its filled states, over all its element's atoms, and its marks are the means around their 10% and 90% points. Its count includes its share of the bonds, so a formally empty shell has one too.", "What a shell has below the lowest energy that is counted, as in the 2s bands of N, O and F, is left out, so its count can be short.", "Energies are from the valence-band top, and states are counted down to −12 eV. A shell may have gaps between its marks, so its centre is a mean and needn't be a level. Weight in a distant band can pull a mark far out, and the centre too.", "The U lowers the filled states of the shell that it acts on and raises the empty ones, so these figures depend on its size.", "The shares of the highest filled and the lowest empty state are means over any states that are degenerate with them. Those within 0.3 eV can differ, since a flatter band nearby can outweigh that state.", "The rest of the states lies in shells that aren't named, such as most elements' outer s, or in no orbital, as between the atoms. Most metals' empty p shells aren't projected on, so their neighbours' counts and shares take in part of that weight.", "The remaining notes are on the crystal's structure and ground state.", "In our tests on oxides, the gap in r²SCAN with a U missed measured ones by 0.5 eV on average, and was about as often too wide as too narrow.", "r²SCAN+U can choose the wrong magnetic order, or give one to a crystal that really has none."], "caution": "The crystal's structure or ground state is in some doubt; see the notes after the results.", "structure": {"cell": {"a": 5.028, "b": 3.107, "c": 7.105, "beta": 103.34}, "sites": [["Al", "2e", 0.1394, 0.25, 0.153], ["V", "2e", 0.2806, 0.25, 0.5867], ["O", "2e", 0.4559, 0.25, 0.3548], ["O", "2e", 0.8037, 0.25, 0.9485], ["O", "2e", 0.9592, 0.25, 0.3497]], "relaxed_in": "r²SCAN+U (U = 1 eV on V)", "starting_structure": "a calculated one from the Alexandria database"}, "values": {"filled_shells": {"Al 3p": {"electrons_per_atom": 0.7, "centre_eV": -5.16, "lower_mark_eV": -6.5, "upper_mark_eV": -3.0}, "V 3d": {"electrons_per_atom": 3.1, "centre_eV": -2.25, "lower_mark_eV": -6.0, "upper_mark_eV": -0.2}, "O 2p": {"electrons_per_atom": 5.1, "centre_eV": -4.21, "lower_mark_eV": -6.5, "upper_mark_eV": -2.3}}, "shares_within_0.3_eV_of_the_valence_band_top_percent": {"V 3d": 75, "O 2p": 23, "Al 3p": 1, "the rest": 2}, "shares_within_0.3_eV_of_the_conduction_band_bottom_percent": {"V 3d": 82, "O 2p": 11, "Al 3p": 2, "the rest": 6}, "shares_of_the_highest_filled_state_percent": {"V 3d": 71, "O 2p": 27, "the rest": 2}, "shares_of_the_lowest_empty_state_percent": {"V 3d": 82, "O 2p": 8, "Al 3p": 4, "the rest": 6}}, "ground_state": {"method": "r²SCAN+U", "program": "our DFT code", "energy_above_hull_meV_per_atom": 94, "magnetic_order": "antiferromagnetic"}, "notes_on_the_results": {"notes": ["The remaining notes are on the crystal's structure and ground state.", "Another structure of this formula, one from the Materials Project in space group R-3, lies 71 meV per atom below the crystal.", "The electrons with a U may settle in several states, and this is the lowest that a search found in this cell."]}, "run_times": {"this_property": ["Our DFT code, r²SCAN+U single point with density of states (20 atoms, 80 k-points, 864-point k-mesh for the density of states, spin-polarised): 64 s on 16 vCPUs (AMD EPYC)."]}}